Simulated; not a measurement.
{"property": "capture of carriers at a defect's level", "host": "β-Ga₂O₃", "formula": "Ga2O3", "space_group": "C2/m", "defect": "Li on a site of Ga next to Li on a site of Ga", "symbol": "Li_Ga–Li_Ga", "level": "(+1/0)", "lies_on": "site 1 of Ga's 2 kinds (4 O at a mean 1.84 Å in the crystal) and site 1 of Ga's 2 kinds (4 O at a mean 1.84 Å in the crystal)", "series": ["Capture at the levels of Li_Ga–Li_Ga in β-Ga₂O₃", "Capture at the (+1/0) level of Li_Ga in β-Ga₂O₃, alone and with a neighbouring defect"], "method": "Every value is calculated by DFT, and not measured, in our plane-wave PAW DFT code. Each is under its method's name: the screened hybrid HSE06; DD-r²SCAN, which is r²SCAN with a share of 1/ε∞ = 0.265 of unscreened exact exchange; the middle-range hybrid HISS; or plain r²SCAN, whose gap is too narrow. The cell has 170 sites, on r²SCAN's lattice, with one mean-value k-point and smooth cutoffs centred on 510 eV (HSE06 and HISS) and 540 eV (DD-r²SCAN and r²SCAN). Each charge's start came from a search of many sites, shapes and spins in r²SCAN and HSE06, on an earlier build. HSE06 relaxed those starts. To find two states that a downhill path joins, one charge's structure is then given the other charge and relaxed. Each method relaxed both states at those spins, and followed each along the line through the minima, with closed shells kept unpolarised. Lower electronic states were searched for at both minima's structures, and not at the other points. The points take a looser SCF tolerance than the default, which moved a test's energy by under 0.2 meV. Where the carrier leaves its orbital on the defect, the difference of the two curves is extended as a straight line. Levels have Kumagai and Oba's correction (Phys. Rev. B 89, 195205), and count from that method's own band edges. The ions beyond the cell are added, as a second vibration that a point charge displaces, to the relaxation energies, Huang–Rhys factors, light, barriers and cross-sections. Cross-sections follow Alkauskas, Yan and Van de Walle (Phys. Rev. B 90, 075202), on each method's anharmonic curves. All take HSE06's electron–phonon coupling with the bands within 26 meV of the edge, uncorrected for the cell's charge, and a point charge's Sommerfeld factor at HSE06's harmonic mean mass. That analysis is by our own code. There is no spin–orbit coupling, dispersion term, vibrational entropy or narrowing of the gap by vibrations.", "lab_check": {"result": "This kind missed most of the marks that were set before it was compared with measurements. Only its levels passed. The figures are HSE06's, mostly for Si, Ge and GaN, and no gate oxide or silicon nitride was checked.", "levels": "Passed in HSE06 and DD-r²SCAN, and missed in the other two. 55 of 57 were found, and missed by 0.13 eV on average (10% of the gap), and by up to 0.67. DD-r²SCAN's missed by 0.13, HISS's by 0.18 and r²SCAN's by 0.28. Differences within a host missed by 0.14 eV, which is 90% of their mean size, though those over 0.2 eV had the right sign in 93% of pairs. The only three in oxides (Ga₂O₃ and ZnO) were all about 0.4 eV too shallow (34 to 71% of their depth). HSE06's gaps of GaN and AlN are 8% too narrow, and the other hybrids' 5 to 16% too wide. Oxides' gaps may be further off.", "relaxation_energies": "Missed. 20 were too large by 0.17 eV on average (53% of the measured mean), as an offset and not a factor, and the other hybrids' were larger still. In GaN about 0.07 eV of that comes from how the measured ones are defined. Changes within a host were good to 28%, and those over 0.1 eV had the right sign in 96% of pairs. Ten phonon energies were 37% too low, largely as they leave out the ions beyond the cell.", "light": "Missed. All 16 energies were too low, by 0.45 eV on average (17%; DD-r²SCAN's missed by 12% and HISS's by 11%) and by up to 1.3 in ZnO, though changes over 0.2 eV within a host all had the right sign. Ten widths in GaN were within 11% on average, but their order was unreliable.", "cross_sections": "Missed badly. 30 of 44 got a value. The 16 that release under three times their relaxation energy were off by a median factor of 10, and by up to 10⁵. The other 14 were off by a median factor of about 6,000, and by up to 10¹⁰ or more, nearly all too low, as were all 7 at attractive centres.", "barriers": "Missed. The cross-sections' own had a value for only 11, which missed by 0.02 eV on average, or as much as their size. Of the 16 classical barriers on the curves, 8 were under 0.1 eV, and the rest were 0.12 to 2.3 eV. So a high barrier or a small cross-section here doesn't show that the real capture is slow."}, "known_error": "A random sample, of 69 levels of 25 defects, was repeated in HSE06 in a cell about twice as large, at one k-point. In gaps over 2 eV the levels moved by 0.3% of the gap on average, the relaxation energies by 1.5% of their mean and the barriers by 5% of theirs. In narrower gaps those were 1.3%, 7% and 27%, the last mostly in a few cases. Cross-sections typically moved under twofold, but at worst by over 10⁵ (in Ge). By the later, fuller set of those repeats, about one in nine distances between the minima, and one in seven Huang–Rhys factors, moved by 10% or more. Searching 26 crossings in all coordinates changed their barriers by about 20% of their mean, and lowered 5 by over 0.1 eV. In a small cell, VASP's HSE06 repeated 172 sums of the two relaxation energies to 0.3% of their mean in the wider gaps, and to 0.5% in the narrower. In one more it ended in another electronic state, and was 55% higher. A barrier that rests on an extended curve is rough. Searching 61 defects again, with three times the random moves, found a lower state at 7 of their 183 stable charges (4%).", "definitions": "Q is the mass-weighted distance along the straight line from the higher charge's minimum (x = 0) to the lower's (x = 1). A charge's relaxation energy is its energy at the other's structure above its own minimum. Its phonon energy is from the cell's curvature along Q about that minimum, and its Huang–Rhys factor counts the phonons in its relaxation. A barrier on the curves is the least classical energy at which the two states meet, with the carrier at its band's edge. Tunnelling or a crossing off the line can make a real activation energy far lower, and a repulsive centre's field adds to it. Marcus's is (released − λ)²/4λ, for the mean relaxation energy λ, where the two are within twofold. A capture is inverted if it releases more than the final charge's relaxation energy. Light's energies are vertical ones, between the level and that band's edge. They're given where they lie in the gap and both charges keep the carrier on the defect, and don't show that it glows. A width is at half height, for a Gaussian. It takes one vibration along the line for all those in the cell, and so is narrower than they would give wherever soft and stiff ones both take part. A cross-section is for direct capture by many phonons alone, into one final structure, and is the coefficient over √(3kT/m), with the density-of-states mass. It leaves out capture through excited or hydrogen-like states, other vibrations, Auger capture and light, so a real one can be far larger. The carrier is taken to be in its band, though many oxides trap holes by themselves. A host's atom between the sites, with an empty site beside it, has sometimes just swung aside by about 1 Å, with its bonds whole. A small v is a vacancy.", "notes_with_values_in_HSE06_unless_they_name_another_method": ["In this host HSE06 traps a hole with no defect, about 0.24 eV from its band's edge. So a defect binds one only by as much as its level is deeper than that.", "Some of these results are doubtful; see the notes after them."], "band_gap_eV": {"HSE06": 4.21, "DD-r²SCAN": 5.54, "HISS": 5.39, "r²SCAN": 3.02}, "level_above_valence_band_eV": {"HSE06": 1.1, "DD-r²SCAN": 1.93, "HISS": 1.77, "r²SCAN": 0.27}, "distance_between_the_minima_u½Å": {"HSE06": 2.44, "DD-r²SCAN": 2.49, "HISS": 2.57, "r²SCAN": 2.19}, "longest_move_of_an_atom_Å": {"HSE06": 0.2, "DD-r²SCAN": 0.22, "HISS": 0.22, "r²SCAN": 0.17}, "part_of_each_relaxation_energy_from_ions_beyond_the_cell_eV": 0.3, "states": [{"charge": 1, "net_spin_μB": 1, "structure_in_HSE06": "One Li lies on a 4-fold site of Ga, with 4 O at 1.82 to 1.97 Å. One Li lies on a 4-fold site of Ga, with 4 O at 1.84 to 2.08 Å. Those two atoms are 3.37 Å apart. Of the host's other atoms, these have drawn together: O–O from 2.81 to 1.46 Å and O–O from 2.81 to 1.46 Å.", "relaxation_is_a_rough_one_from_an_extended_curve_in": "r²SCAN", "relaxation_energy_eV": {"HSE06": 1.12, "DD-r²SCAN": 1.41, "HISS": 1.48, "r²SCAN": 0.58}, "phonon_energy_meV": {"HSE06": 37, "DD-r²SCAN": 38, "HISS": 38, "r²SCAN": 32}, "Huang_Rhys_factor": {"HSE06": 26.0, "DD-r²SCAN": 33.0, "HISS": 35.0, "r²SCAN": 13.0}}, {"charge": 0, "net_spin_μB": 0, "structure_in_HSE06": "One Li lies on a 4-fold site of Ga, with 4 O at 1.85 to 2.07 Å. One Li lies on a 4-fold site of Ga, with 4 O at 1.85 to 2.07 Å. Those two atoms are 3.58 Å apart. Of the host's other atoms, these have drawn together: O–O from 2.81 to 1.46 Å and O–O from 2.81 to 1.46 Å.", "relaxation_energy_eV": {"HSE06": 1.4, "DD-r²SCAN": 1.49, "HISS": 1.55, "r²SCAN": 1.16}, "phonon_energy_meV": {"HSE06": 42, "DD-r²SCAN": 43, "HISS": 43, "r²SCAN": 41}, "Huang_Rhys_factor": {"HSE06": 30.0, "DD-r²SCAN": 31.0, "HISS": 33.0, "r²SCAN": 25.0}}], "electron_capture": {"reaction": "Li_Ga–Li_Ga(+1) + e⁻ → Li_Ga–Li_Ga(0)", "centre": "attractive", "energy_released_eV": {"HSE06": 3.11, "DD-r²SCAN": 3.61, "HISS": 3.62, "r²SCAN": 2.75}, "Marcus's_barrier_eV": {"HSE06": 0.68, "DD-r²SCAN": 0.81, "HISS": 0.73, "r²SCAN": 1.01}, "emitted_light_eV": {"HSE06": 1.71, "DD-r²SCAN": 2.12, "HISS": 2.07, "r²SCAN": 1.59}, "its_width_at_0_K_eV": {"HSE06": 0.6, "DD-r²SCAN": 0.62, "HISS": 0.62, "r²SCAN": 0.58}, "absorbed_light_that_frees_the_carrier_eV": {"DD-r²SCAN": 5.02, "HISS": 5.1}, "doubts_on_the_cross_section": "The coupling along the line is very weak, as it is where symmetry forbids it, so other vibrations, or a band just past the edge, may carry the capture. An attractive centre often captures much faster through its hydrogen-like states.", "direct_multiphonon_cross_section_at_300_K_cm²": {"HSE06": 1.1e-22, "DD-r²SCAN": "under 1e-24", "HISS": 1.6e-24, "r²SCAN": 2.4e-22}, "in_HSE06": {"coupling_eV_per_u½Å": 0.0023, "coupling_taken_at": "Li_Ga–Li_Ga(+1)", "Sommerfeld_factor_at_300_K": 7.7, "coefficient_at_300_K_cm³_per_s": 2.4e-15, "cross_section_cm²": {"150 K": 1.4e-23, "450 K": 9.1e-22}, "its_activation_energy_near_300_K_eV": 0.12}}, "hole_capture": {"reaction": "Li_Ga–Li_Ga(0) + h⁺ → Li_Ga–Li_Ga(+1)", "centre": "neutral", "energy_released_eV": {"HSE06": 1.1, "DD-r²SCAN": 1.93, "HISS": 1.77, "r²SCAN": 0.27}, "barrier_rests_on_an_extended_curve_in": "HSE06, DD-r²SCAN, HISS and r²SCAN", "barrier_on_the_curves_eV": {"HSE06": 0.01, "DD-r²SCAN": 0.06, "HISS": 0.02, "r²SCAN": 0.06}, "Marcus's_barrier_eV": {"HSE06": 0.01, "DD-r²SCAN": 0.04, "HISS": 0.01, "r²SCAN": 0.11}, "emitted_light_eV": {"DD-r²SCAN": 0.52, "HISS": 0.29}, "absorbed_light_that_frees_the_carrier_eV": {"HSE06": 2.5, "DD-r²SCAN": 3.42, "HISS": 3.32, "r²SCAN": 1.43}, "direct_multiphonon_cross_section_at_300_K_cm²": {"HSE06": 9.1e-15, "DD-r²SCAN": 2.9e-15, "HISS": 8.1e-15, "r²SCAN": 2.4e-15}, "its_range_among_the_hybrids_in_decades": 0.5, "in_HSE06": {"coupling_eV_per_u½Å": 0.021, "coupling_taken_at": "Li_Ga–Li_Ga(+1)", "Sommerfeld_factor_at_300_K": 1.0, "coefficient_at_300_K_cm³_per_s": 5.5e-08, "cross_section_cm²": {"150 K": 1.4e-14, "450 K": 6.7e-15}, "its_activation_energy_near_300_K_eV": -0.02}}, "agreement_between_methods": {"the_level_lies": {"in the gap's lower half": "HSE06, DD-r²SCAN, HISS and r²SCAN"}, "the_lower_barrier_on_the_curves_is": {"the hole's": "HSE06, DD-r²SCAN, HISS and r²SCAN"}, "the_electron's_capture_is": {"inverted": "HSE06, DD-r²SCAN, HISS and r²SCAN"}, "the_hole's_capture_is": {"not inverted": "HSE06 and r²SCAN", "inverted": "DD-r²SCAN and HISS"}, "range_of_λ_among_the_hybrids_as_percent_of_its_mean": 18}, "atoms_in_HSE06": {"orbital_that_takes_the_carrier": "By Löwdin's projections at x = 0.5 and one k-point, which can make like atoms differ, it has 81% on O4 (mostly p), and 2% on the half of the atoms that is furthest from the defect.", "bonds_and_near_distances_that_change_most_Å_from_+1_to_0": ["Ga3–O4 2.051 → 1.866", "O4–Ga2 2.039 → 1.858", "Ga2–O11 2.000 → 2.153", "Ga3–O9 1.991 → 2.130", "O4–Li1 1.969 → 1.848", "O10–Ga1 2.236 → 2.130"], "columns": "atom | place at x = 0, in Å from the defect's middle | move to x = 1, in Å | moments at x = 0 and 1, in μB | Bader charges likewise", "about_those_places": "The cell is periodic, and some of these atoms lie nearer to each other, or to the defect's middle, by their images in the next cell than by these places."}, "curves_in_HSE06": {"columns": "x | Q in u½Å | the cell's energy in eV above its own minimum, of Li_Ga–Li_Ga(+1) | of Li_Ga–Li_Ga(0). Brackets mark a point that the curve leaves out, as one charge's electrons are changing their state there or before it, and a dash one that wasn't obtained.", "points": ["-1.66 | -4.07 | 2.609 | 6.564", "-0.80 | -1.95 | 0.597 | 3.259", "-0.38 | -0.93 | 0.138 | 2.015", "0.00 | 0.00 | 0.000 | 1.105", "0.25 | 0.61 | 0.061 | 0.641", "0.75 | 1.83 | 0.538 | 0.076", "1.00 | 2.44 | (0.827) | 0.000", "1.34 | 3.28 | (1.026) | 0.154", "1.67 | 4.08 | – | 0.618", "1.99 | 4.86 | – | 1.420", "2.31 | 5.65 | – | 2.623"]}, "host_crystal": {"primitive_cell_Å": ["0.0000 3.0398 0.0000", "-1.3888 0.0000 5.6410", "6.1283 -1.5199 0.0022"], "supercell_matrix": [[-2, -2, -1], [-4, 1, 0], [1, -1, -2]], "nearest_image_Å": 12.6, "means_over_directions_in_r²SCAN": {"optical_permittivity": 3.78, "static_permittivity": 11.0, "mean_longitudinal_optical_phonon_meV": 80}, "masses_of_one_band_and_valley_in_HSE06": {"electron": {"density_of_states": 0.27, "harmonic_mean": 0.27}, "hole": {"density_of_states": 3.7, "harmonic_mean": 3.6}}}, "notes_on_the_results": {"notes_with_values_in_HSE06_unless_they_name_another_method": ["In HSE06 the carrier changes its orbital on the defect between the minima. The curves keep to one orbital, so barriers beyond that change are less sure."]}, "run_times": ["HSE06 relaxation and search for lower electronic states in our DFT code, 3 runs (170 atoms): 25 to 27 s each on one H100.", "HSE06 in our DFT code: both charges' relaxations, the points of both curves, and the searches for lower electronic states (170 atoms): 197 s on one H100.", "HSE06 relaxation of the perfect supercell, and band edges in the primitive cell, in our DFT code (170 atoms): 19 s on one H200.", "HSE06 electron–phonon couplings with the band edges in our DFT code (170 atoms): 172 s on one H100.", "DD-r²SCAN in our DFT code: both charges' relaxations, the points of both curves, and the searches for lower electronic states (170 atoms): 303 s on one H100.", "DD-r²SCAN relaxation of the perfect supercell, and band edges in the primitive cell, in our DFT code (170 atoms): 17 s on one H200.", "HISS in our DFT code: both charges' relaxations, the points of both curves, and the searches for lower electronic states (170 atoms): 497 s on one H100.", "HISS relaxation of the perfect supercell, and band edges in the primitive cell, in our DFT code (170 atoms): 51 s on one H200.", "r²SCAN in our DFT code: both charges' relaxations, the points of both curves, and the searches for lower electronic states (170 atoms): 827 s on 32 vCPUs (Intel Xeon 6975P-C).", "r²SCAN relaxation of the perfect supercell, and band edges in the primitive cell, in our DFT code (170 atoms): 20 s on 32 vCPUs (AMD EPYC)."]}